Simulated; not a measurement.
{"formula": "Cu3Au12Zn", "space_group": "P4/mmm", "property": "electric field gradients and quadrupole couplings", "method": {"name": "r²SCAN", "program": "dft", "known_error": "These runs use's own PAW data, which differ from the ground state's."}, "notes": ["The gradients are for atoms at rest. Vzz is the tensor's principal value of largest size. A coupling is the size of eQVzz/h, for the isotope's tabulated quadrupole moment Q (Stone, IAEA, INDC(NDS)-0833, 2021). A site's number counts its element's sites in the structure's order.", "Spin–orbit coupling is left out, which can move the gradients at and beside Au. In our tests it moved some heavy elements' by next to nothing, and Bi's in Bi₂Se₃ by over half."], "caution": "Some of these results are doubtful; see the notes after them.", "structure": {"cell": {"a": 4.03, "c": 16}, "sites": [["Cu", "1a", 0, 0, 0], ["Cu", "2g", 0, 0, 0.2475], ["Au", "1c", 0.5, 0.5, 0], ["Au", "1d", 0.5, 0.5, 0.5], ["Au", "2h", 0.5, 0.5, 0.2485], ["Au", "4i", 0, 0.5, 0.1241], ["Au", "4i", 0, 0.5, 0.373], ["Zn", "1b", 0, 0, 0.5]], "relaxed_in": "r²SCAN", "starting_structure": "a calculated one from the Alexandria database"}, "values": {"sites": {"Cu1": {"Vzz_1e21_V_per_m2": null}, "Cu2": {"Vzz_1e21_V_per_m2": 0.0}, "Au1": {"Vzz_1e21_V_per_m2": -5.31, "asymmetry": 0.0, "Vzz_axis": "along c", "isotope": "197Au", "quadrupole_coupling_size_MHz": 70.3, "highest_NQR_line_MHz": 35.1}, "Au2": {"Vzz_1e21_V_per_m2": -10.2, "asymmetry": 0.0, "Vzz_axis": "along c", "isotope": "197Au", "quadrupole_coupling_size_MHz": 135, "highest_NQR_line_MHz": 67.5}, "Au3": {"Vzz_1e21_V_per_m2": -5.38, "asymmetry": 0.0, "Vzz_axis": "along c", "isotope": "197Au", "quadrupole_coupling_size_MHz": 71.1, "highest_NQR_line_MHz": 35.6}, "Au4": {"Vzz_1e21_V_per_m2": -5.6, "asymmetry": 0.06, "Vzz_axis": "at right angles to c", "isotope": "197Au", "quadrupole_coupling_size_MHz": 74.0, "highest_NQR_line_MHz": 37.0}, "Au5": {"Vzz_1e21_V_per_m2": -7.22, "asymmetry": 0.11, "Vzz_axis": "at right angles to c", "isotope": "197Au", "quadrupole_coupling_size_MHz": 95.5, "highest_NQR_line_MHz": 47.9}, "Zn": {"Vzz_1e21_V_per_m2": -0.1, "asymmetry": 0.0, "isotope": "67Zn", "quadrupole_coupling_size_MHz": 0.301, "highest_NQR_line_MHz": 0.09}}}, "ground_state": {"method": "r²SCAN", "program": "dft", "energy_above_hull_meV_per_atom": 16, "magnetic_order": "none"}, "notes_on_the_results": {"notes": ["In 10²¹ V/m², Vzz comes out as −0.02 (asymmetry 0.00) at Cu1. That isn't given as a value, since it changes much with the k-points.", "At Au4, a coarser mesh of k-points changes the gradient by 10%.", "At Au5, a coarser mesh of k-points changes the gradient by 5%.", "By Löwdin's projections in the DFT code, Au2's d orbitals hold 9.77 electrons, and dxy + dx²−y² − (dxz + dyz)/2 − dz² is +0.01, with z along the axis of Vzz; Au4's d orbitals hold 9.76 electrons, and dxy + dx²−y² − (dxz + dyz)/2 − dz² is +0.02, with z along the axis of Vzz; Au5's d orbitals hold 9.77 electrons, and dxy + dx²−y² − (dxz + dyz)/2 − dz² is +0.01, with z along the axis of Vzz. These counts move charge from anions to cations, so they compare only between sites with like neighbours, and to about 0.03 electron. A positive imbalance makes Vzz more positive, but uneven p orbitals, which aren't counted, often outweigh it.", "At Cu2, Vzz is under 0.005 in size, and is counted as zero.", "The gradient at Au1, Au2, Au3, Au4 and Au5 is less sure than the known error says. Those of linear gold(I) were 11 to 38% too small, and those of square-planar gold(III) up to 1.9 mm/s off, most of all where the measured one is near zero.", "At Zn, a coarser mesh of k-points may change the gradient by up to a quarter, or by 0.04 × 10²¹ V/m² where it is small."]}, "run_times": {"this_property": ["r²SCAN single point with electric field gradients (16 atoms, 726 k-points): 2.1 min on 4 vCPUs (Intel Xeon).", "r²SCAN single point with electric field gradients on a coarser k-mesh as a check (16 atoms, 324 k-points): 26 s on 4 vCPUs (Intel Xeon).", "r²SCAN single point (16 atoms, 864 k-points): 67 s on 16 vCPUs (Intel Xeon).", "Together these used 28 vCPU-minutes."]}}